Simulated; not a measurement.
{"material": "A free film of antipolar orthorhombic (Pbca) ZrO2 with (001) faces, 6 layers of cations thick, at its crystal's own lattice, bare, doped with 1 × (1 Sr for Zr and 1 O vacancy) in the cell", "series": ["A free film of ZrO2, 6 layers of cations thick, with 4 in each, at its crystal's own lattice, doped with 1 × (1 Sr for Zr and 1 O vacancy) in the cell. What changes is the phase and its face.", "A free film of a compound in the phase antipolar orthorhombic (Pbca) with (001) faces, 6 layers of cations thick, at its crystal's own lattice, bare, doped with 1 × (1 Sr for the host's cation and 1 O vacancy) in the cell. What changes is the compound.", "A free film of antipolar orthorhombic (Pbca) ZrO2 with (001) faces, 6 layers of cations thick, at its crystal's own lattice, bare, doped with 1 × (a dopant's neutral group) in the cell. What changes is the dopant."], "method": "Plane-wave PAW DFT in VASP 6.6.1, with static nuclei and a 600 eV cutoff, on a neutral periodic film of Zr23SrO47 with 14 Å of vacuum and a dipole correction. It was cut from the crystal's r²SCAN+rVV10 structure (indexed on a cell of 10.068, 5.263 and 5.085 Å at 90.0°, 90.0° and 90.0°), with a face of 5.263 × 10.068 Å at 90.0°. Energies are on a 2×1 k-mesh that is shifted off Γ. Levels are on a 2×2 one with Γ, which can miss a band's edge, and so are HSE06's energies, as differences from r²SCAN+rVV10's. One-shot HSE06 is HSE06's energy and levels on r²SCAN+rVV10's orbitals, without self-consistency. There is no vibrational energy, substrate or electrode. The cell has 24 cation sites, 4 in each layer, so the dopants aren't dilute. At each depth the learned potential PET-MAD, with an electrostatic term of ours, searched their sites and surroundings, from the undoped film's r²SCAN+rVV10 structure. Both faces are grooved, as each outer plane has only half of its cations, in ridges. The layers here are equal groups of cations in order of height, so the top one is the ridge and half of the plane under it, and the second has the rest of that plane and half of the next. The middle has that one's other half, so a dopant there can lie as near a face as one in the second layer. Depths count from halfway up the ridge. The dopants stay in the named layers of cations, or for an anion beside them, and anything that only balances their charge may lie about a layer further. The middle is only 2 layers under a face's, so it isn't the bulk. It is both central layers, which dopants may share, so the sign of the vacuum's step there can depend on which the search took. r²SCAN+rVV10 relaxed the lowest few, with every atom free and steps from PET-MAD, and the other functionals' values are single points on the lowest that keeps the phase, or failing that the lowest. For the solution energy the undoped film takes up 1 cation of rock-salt SrO and gives off 1 cation of monoclinic ZrO2. By our own mark, a doped film keeps its phase if the bonds of the half of its cations that lie furthest from the dopants are, as vectors, within 0.16 Å of the undoped film's on average.", "known_errors": ["r²SCAN+rVV10's segregation energies, against 4 estimated from annealed surfaces (Y in ZrO2 and Al2O3, Ca in MgO and Mg in Al2O3): 143% off on average (our mark is 50%), and 3 are too large in size; 4 of 4 have the right sign. This missed our marks. Their trends across dopants, and the solution energies, are unchecked.", "The crystals' ionisation energies in HSE06, one-shot or self-consistent, against 9 from photoemission on oxides and GaN: 7% off on average (our mark is 10%), and 3 are too large in size; the changes between them are 71% off (mark 50%), and 24 of 27 go the right way. This missed our marks.", "A search with twice the effort, from another seed, found a lower form, by over 0.05 eV a cell, in 3 of 35 of the dopants' depths that keep their phase. The largest gain was 1.05 eV a cell, or 70% of their mean solution energy.", "In PBEsol, Quantum ESPRESSO's energies for each area differ from VASP's by 1.1% on average, in 82 of our bare films.", "On average over the 319 of our bare ZrO2 films that had both, one-shot HSE06 differs from self-consistent HSE06 by 0.2% in the energy for each area, +0.05 eV (+0.6%) in the ionisation energy and +0.12 eV (+2.4%) in the gap.", "A dopant's own empty level may be further off. One-shot gaps are wider than self-consistent ones by 10% in TiO2, 32% in CeO2, and within 5% of them in our other compounds that had both.", "A doped film often has several nearly tied forms, and which is lowest can change the vacuum's step by 1 eV, or as much as its whole size."], "doubts": ["Some of these results are doubtful; see the notes after them."], "thickness_at_the_crystal's_density_nm": 1.53, "segregation_energy_eV_per_Sr": {"about": "The film's energy with the dopants there, over that with them in its middle.", "in the top layer": {"r²SCAN+rVV10": -1.872, "r²SCAN": -1.788, "PBEsol": -1.595, "LDA": -1.614, "one-shot HSE06": -1.748, "methods_agree_on_the_sign": "yes"}, "in the second layer": {"r²SCAN+rVV10": -0.582, "r²SCAN": -0.559, "PBEsol": -0.473, "LDA": -0.428, "one-shot HSE06": -0.552, "methods_agree_on_the_sign": "yes"}}, "about_the_edges": "Against the vacuum beside each face. The film's own edges are its last filled and first empty levels, wherever in the film they lie.", "the_undoped_film's_own_edges_eV": {"r²SCAN+rVV10": {"top": {"ionisation_energy": 7.11, "electron_affinity": 3.35}, "bottom": {"ionisation_energy": 7.11, "electron_affinity": 3.35}, "gap": 3.77}, "one-shot HSE06": {"top": {"ionisation_energy": 7.86, "electron_affinity": 2.93}, "bottom": {"ionisation_energy": 7.86, "electron_affinity": 2.93}, "gap": 4.94}}, "about_the_sites": "Coordinations are Hoppe's effective ones, with their weighted bond lengths, and charges are Bader's. A vacancy's place is the undoped film's O site that is left over when the others are paired with the doped film's anions. Those often move so that two or more sites share the vacancy, and another of them, a few Å away, could then as well have been given.", "with_the_dopants": {"in the top layer": {"search": "PET-MAD relaxed 572 starts, of which 2 left the phase, and r²SCAN+rVV10 relaxed 2. The others ended +0.01 eV from this one.", "r²SCAN+rVV10_change_in_the_bonds_far_from_them_A": 0.0, "that_change_in_each_layer_from_the_top_A": [0.44, 0.09, 0.03, 0.01, 0.0, 0.0], "solution_energy_eV_per_Sr": {"r²SCAN+rVV10": -1.452, "r²SCAN": -1.437, "PBEsol": -1.344, "LDA": -1.384, "one-shot HSE06": -1.492, "methods_agree_on_the_sign": "yes"}, "change_from_the_undoped_film_in_the_top's_vacuum_over_the_bottom's_eV": {"r²SCAN+rVV10": -1.43, "r²SCAN": -1.44, "PBEsol": -1.37, "LDA": -1.37}, "the_film's_own_edges_eV": {"r²SCAN+rVV10": {"top": {"ionisation_energy": 5.6, "electron_affinity": 1.94}, "bottom": {"ionisation_energy": 7.03, "electron_affinity": 3.38}, "gap": 3.65}, "one-shot HSE06": {"top": {"ionisation_energy": 6.37, "electron_affinity": 1.52}, "bottom": {"ionisation_energy": 7.8, "electron_affinity": 2.95}, "gap": 4.85}}, "r²SCAN+rVV10_sites": [{"what": "Sr", "depth_under_the_top_layer_A": -1.52, "coordination": 4.8, "bond_A": 2.477, "bader_charge_e": 1.64}, {"what": "O vacancy", "depth_under_the_top_layer_A": -2.01, "distances_to_those_before_A": [2.07]}]}, "in the second layer": {"search": "PET-MAD relaxed 621 starts, of which 1 left the phase, and r²SCAN+rVV10 relaxed 3. Of PET-MAD's starts, 1 came from the forms that like dopants or hosts take. The others ended +0.00 and +0.07 eV from this one.", "r²SCAN+rVV10_change_in_the_bonds_far_from_them_A": 0.01, "that_change_in_each_layer_from_the_top_A": [0.57, 0.25, 0.06, 0.02, 0.01, 0.0], "solution_energy_eV_per_Sr": {"r²SCAN+rVV10": -0.162, "r²SCAN": -0.208, "PBEsol": -0.222, "LDA": -0.198, "one-shot HSE06": -0.296, "methods_agree_on_the_sign": "yes"}, "change_from_the_undoped_film_in_the_top's_vacuum_over_the_bottom's_eV": {"r²SCAN+rVV10": -0.57, "r²SCAN": -0.57, "PBEsol": -0.52, "LDA": -0.52}, "the_film's_own_edges_eV": {"r²SCAN+rVV10": {"top": {"ionisation_energy": 6.55, "electron_affinity": 2.79}, "bottom": {"ionisation_energy": 7.12, "electron_affinity": 3.36}, "gap": 3.76}, "one-shot HSE06": {"top": {"ionisation_energy": 7.3, "electron_affinity": 2.37}, "bottom": {"ionisation_energy": 7.87, "electron_affinity": 2.94}, "gap": 4.93}}, "r²SCAN+rVV10_sites": [{"what": "Sr", "depth_under_the_top_layer_A": 0.73, "coordination": 5.6, "bond_A": 2.461, "bader_charge_e": 1.6}, {"what": "O vacancy", "depth_under_the_top_layer_A": -0.25, "distances_to_those_before_A": [1.79]}]}, "in the middle": {"search": "PET-MAD relaxed 693 starts, of which 21 left the phase, and r²SCAN+rVV10 relaxed 5. The others ended +0.00, +0.14, +0.14 and +0.18 eV from this one.", "r²SCAN+rVV10_change_in_the_bonds_far_from_them_A": 0.07, "that_change_in_each_layer_from_the_top_A": [0.01, 0.02, 0.16, 0.43, 0.32, 0.29], "solution_energy_eV_per_Sr": {"r²SCAN+rVV10": 0.42, "r²SCAN": 0.351, "PBEsol": 0.251, "LDA": 0.23, "one-shot HSE06": 0.256, "methods_agree_on_the_sign": "yes"}, "change_from_the_undoped_film_in_the_top's_vacuum_over_the_bottom's_eV": {"r²SCAN+rVV10": 0.85, "r²SCAN": 0.85, "PBEsol": 0.79, "LDA": 0.8}, "the_film's_own_edges_eV": {"r²SCAN+rVV10": {"top": {"ionisation_energy": 7.1, "electron_affinity": 3.48}, "bottom": {"ionisation_energy": 6.25, "electron_affinity": 2.62}, "gap": 3.63}, "one-shot HSE06": {"top": {"ionisation_energy": 7.85, "electron_affinity": 3.04}, "bottom": {"ionisation_energy": 6.99, "electron_affinity": 2.18}, "gap": 4.81}}, "r²SCAN+rVV10_sites": [{"what": "Sr", "depth_under_the_top_layer_A": 8.86, "coordination": 7.9, "bond_A": 2.551, "bader_charge_e": 1.61}, {"what": "O vacancy", "depth_under_the_top_layer_A": 9.32, "distances_to_those_before_A": [1.75]}]}}, "r²SCAN+rVV10_structure_with_the_dopants_in_the_top_layer": {"cell_A": [[5.263, 0.0, 0.0], [0.0, 10.068, 0.0], [0.0, 0.0, 30.8]], "fractional_positions": {"O": "0.8727 0.7424 0.7730; 0.2325 0.0188 0.7015; 0.7110 0.4956 0.7015; 0.7331 0.0257 0.7001; 0.2055 0.4900 0.7000; 0.2223 0.7490 0.6900; 0.7246 0.7546 0.6838; 0.6260 0.2917 0.6401; 0.1284 0.2142 0.6390; 0.2759 0.9779 0.6185; 0.7716 0.5262 0.6181; 0.7542 0.0227 0.6174; 0.2473 0.4793 0.6173; 0.3854 0.7111 0.5995; 0.8895 0.7923 0.5964; 0.8876 0.2920 0.5573; 0.3880 0.2103 0.5567; 0.2529 0.9778 0.5360; 0.7518 0.5231 0.5358; 0.7749 0.0238 0.5350; 0.2754 0.4785 0.5349; 0.6392 0.7897 0.5141; 0.1405 0.7111 0.5137; 0.6382 0.2903 0.4747; 0.1375 0.2100 0.4747; 0.2754 0.9768 0.4534; 0.7758 0.5231 0.4533; 0.7528 0.0223 0.4525; 0.2525 0.4778 0.4525; 0.8871 0.7904 0.4310; 0.3876 0.7094 0.4307; 0.3911 0.2060 0.3921; 0.8909 0.2937 0.3919; 0.7475 0.5249 0.3713; 0.2474 0.9749 0.3713; 0.7734 0.0224 0.3701; 0.2735 0.4773 0.3700; 0.1222 0.7084 0.3464; 0.6224 0.7914 0.3463; 0.2054 0.2455 0.3075; 0.7053 0.2541 0.3075; 0.7171 0.5124 0.2886; 0.2172 0.9872 0.2885; 0.2372 0.4981 0.2854; 0.7373 0.0016 0.2853; 0.2942 0.2082 0.2271; 0.7942 0.2915 0.2270", "Sr": "0.5008 0.8780 0.7454", "Zr": "0.9522 0.6398 0.7235; 0.9853 0.9152 0.6648; 0.4654 0.6017 0.6615; 0.4772 0.1097 0.6589; 0.9684 0.3884 0.6568; 0.0473 0.1168 0.5771; 0.5446 0.3842 0.5770; 0.5512 0.8802 0.5765; 0.0451 0.6229 0.5756; 0.9806 0.3864 0.4949; 0.4803 0.1139 0.4948; 0.9806 0.8871 0.4937; 0.4813 0.6141 0.4932; 0.5478 0.3779 0.4124; 0.0476 0.1220 0.4124; 0.5462 0.8838 0.4112; 0.0458 0.6164 0.4111; 0.4725 0.6098 0.3294; 0.9725 0.8900 0.3294; 0.9743 0.4107 0.3262; 0.4743 0.0889 0.3262; 0.4823 0.3465 0.2589; 0.9823 0.1533 0.2588"}}, "notes_on_the_results": {"doubts": ["With the dopants in the second layer, the O vacancy has ended at or partly at the top face, so the values there include its own segregation."]}, "run_times": ["a crystal's r²SCAN+rVV10 relaxation in VASP, with steps from PET-MAD, 2 runs (12 to 24 atoms): 274 to 554 s each on 16 vCPUs (AMD EPYC).", "a search of the faces with the learned potential PET-MAD, 6 runs (72 atoms): 166 to 593 s each on 16 vCPUs (AMD EPYC, Intel Xeon).", "a film's r²SCAN+rVV10 relaxation in VASP, with steps from PET-MAD, 17 runs (71 to 72 atoms): 470 to 2,351 s each on 16 vCPUs (AMD EPYC, Intel Xeon).", "relaxations with the learned potential PET-MAD, 4 runs (72 atoms): 52 to 106 s each on 8 vCPUs (AMD EPYC, Intel Xeon).", "a search of the dopants' sites with the learned potential PET-MAD, 12 runs (71 atoms): 171 to 416 s each on 32 vCPUs (AMD EPYC, Intel Xeon).", "a film's single points in VASP, in r²SCAN+rVV10, r²SCAN, PBEsol and the LDA, with Bader's charges by critic2, 4 runs (71 to 72 atoms): 1,736 to 2,146 s each on 16 vCPUs (AMD EPYC, Intel Xeon).", "a film's one-shot HSE06 single point in VASP, after one in r²SCAN+rVV10, 4 runs (71 to 72 atoms): 1,267 to 1,412 s each on 32 vCPUs (AMD EPYC, Intel Xeon).", "a crystal's single points in VASP, in r²SCAN+rVV10, r²SCAN, PBEsol and the LDA, with Bader's charges by critic2, 2 runs (2 to 24 atoms): 99 to 323 s each on 8 vCPUs (AMD EPYC, Intel Xeon).", "a crystal's one-shot HSE06 single point in VASP, after one in r²SCAN+rVV10 (24 atoms): 269 s on 16 vCPUs (AMD EPYC).", "a crystal's r²SCAN+rVV10 relaxation in VASP, with steps from PET-MAD (2 atoms): 77 s on 8 vCPUs (AMD EPYC).", "a crystal's one-shot HSE06 single point in VASP, after one in r²SCAN+rVV10, 2 runs (2 to 12 atoms): 41 to 197 s each on 8 vCPUs (AMD EPYC).", "a crystal's single points in VASP, in r²SCAN+rVV10, r²SCAN, PBEsol and the LDA, with Bader's charges by critic2 (12 atoms): 179 s on 16 vCPUs (AMD EPYC).", "a search of the dopants' sites with the learned potential PET-MAD (71 atoms): 26 s on 8 vCPUs (Intel Xeon)."]}